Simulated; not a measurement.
{"formula": "MgCdZn2Te4", "space_group": "I-42m", "property": "Seebeck coefficient against doping and temperature", "of": {"carriers": "electrons"}, "method": {"name": "Boltzmann equation at a constant relaxation time, on r²SCAN's bands with spin–orbit coupling and without rVV10", "program": "The DFT code and BoltzTraP2 26.3.1"}, "notes": ["BoltzTraP2 interpolated the bands from 140 k-points that symmetry leaves distinct, and misses further points near the edges by about 1 meV.", "Each mass is that of one parabolic band with as many electrons and the same conductivity or Seebeck coefficient.", "The values without an axis are for grains of all orientations side by side.", "While one sign of carrier conducts, the coefficient depends on how the relaxation time changes with energy, and not on its length. The second set of values has scattering in proportion to the density of states, which in doped crystals missed measurements by more, nearly always falling short, and sometimes had the wrong sign.", "Doping only moves the Fermi level in the static crystal's bands, which is crude at 10²¹ per cm³. Phonon drag and polarons are left out, and whether the crystal can be so doped or so heated isn't calculated.", "The remaining notes are on the crystal's structure and ground state.", "The gap in r²SCAN+rVV10 is typically 20 to 30% too narrow, by our tests.", "With spin–orbit coupling a gap in r²SCAN+rVV10 is usually too narrow, so it needn't be nearer the real one than the gap without."], "caution": "Some of these results are doubtful; see the notes after them.", "values": {"net_doping_per_cm3": [1e+18, 1e+19, 1e+20, 1e+21], "seebeck_coefficient_microvolt_per_K": {"300 K": [-242, -87, -47, null], "600 K": [-337, -161, -89, null], "900 K": [-413, -232, -130, null]}, "seebeck_coefficient_with_scattering_by_density_of_states_microvolt_per_K": {"300 K": [-191, -51, 12, null], "600 K": [-275, -99, 10, null], "900 K": [-328, -141, -7, null]}, "seebeck_coefficient_by_axis_microvolt_per_K": {"a": {"300 K": [-242, -88, -49, null], "600 K": [-338, -162, -92, null], "900 K": [-415, -234, -134, null]}, "c": {"300 K": [-242, -87, -44, null], "600 K": [-336, -159, -83, null], "900 K": [-409, -227, -122, null]}}, "conductivity_over_relaxation_time_1e18_per_ohm_m_s": {"300 K": [0.19, 1.7, 12, null], "600 K": [0.17, 1.6, 12, null], "900 K": [0.16, 1.5, 11, null]}, "conductivity_over_relaxation_time_by_axis_1e18_per_ohm_m_s": {"a": {"300 K": [0.2, 1.8, 13, null], "600 K": [0.18, 1.7, 12, null], "900 K": [0.16, 1.5, 12, null]}, "c": {"300 K": [0.18, 1.6, 11, null], "600 K": [0.16, 1.5, 11, null], "900 K": [0.14, 1.4, 10, null]}}, "undoped_seebeck_coefficient_microvolt_per_K": {"900 K": -555}, "undoped_seebeck_coefficient_with_scattering_by_density_of_states_microvolt_per_K": {"900 K": -883}, "undoped_seebeck_coefficient_by_axis_microvolt_per_K": {"a": {"900 K": -566}, "c": {"900 K": -531}}, "undoped_conductivity_over_relaxation_time_1e18_per_ohm_m_s": {"900 K": 0.00021}, "undoped_conductivity_over_relaxation_time_by_axis_1e18_per_ohm_m_s": {"a": {"900 K": 0.00021}, "c": {"900 K": 0.00019}}, "undoped_carriers_of_each_sign_per_cm3": {"900 K": 1100000000000000.0}, "fermi_level_above_the_conduction_band_bottom_eV": {"300 K": [0.0, 0.11, 0.38, null], "600 K": [-0.07, 0.09, 0.36, null], "900 K": [-0.16, 0.04, 0.33, null]}, "conductivity_mass_in_electron_masses": {"300 K": [0.15, 0.16, 0.23, null], "600 K": [0.16, 0.17, 0.24, null], "900 K": [0.18, 0.19, 0.25, null]}, "seebeck_mass_in_electron_masses": {"300 K": [0.14, 0.14, 0.34, null], "600 K": [0.15, 0.16, 0.34, null], "900 K": [0.18, 0.19, 0.36, null]}, "highest_power_factor_over_relaxation_time_1e10_W_per_m_K2_s": {"300 K": 3.4, "600 K": 13, "900 K": 28}, "doping_at_that_power_factor_per_cm3": {"300 K": 2e+20, "600 K": 3e+20, "900 K": 3e+20}, "seebeck_coefficient_at_that_power_factor_microvolt_per_K": {"300 K": -38, "600 K": -72, "900 K": -102}, "with_a_coefficient_of_at_least_100_microvolt_per_K": {"highest_power_factor_over_relaxation_time_1e10_W_per_m_K2_s": {"300 K": 1.5, "600 K": 5.4}, "doping_at_that_power_factor_per_cm3": {"300 K": 4e+18, "600 K": 4e+19}, "seebeck_coefficient_at_that_power_factor_microvolt_per_K": {"300 K": -133, "600 K": -100}}, "gap_of_these_bands_eV": 1.59}, "structure": {"cell": {"a": 6.249, "c": 12.684}, "sites": [["Mg", "2a", 0, 0, 0], ["Cd", "2b", 0, 0, 0.5], ["Zn", "4d", 0, 0.5, 0.25], ["Te", "8i", 0.2469, 0.2469, 0.134]], "relaxed_in": "r²SCAN+rVV10", "starting_structure": "a calculated one from the Alexandria database"}, "ground_state": {"method": "r²SCAN+rVV10", "program": "dft", "energy_above_hull_meV_per_atom": 17, "magnetic_order": "none"}, "notes_on_the_results": {"notes": ["The bands have a gap of 1.59 eV, against a gap of 1.86 eV without spin–orbit coupling.", "Within 0.3 eV of their bottom, the conduction bands have minima at Γ (one valley).", "The undoped values hang on the gap, and the coefficient above all on the assumption that electrons and holes have the same relaxation time. At 900 K they hold only for a perfect crystal, since a real one's defects can outnumber so few carriers. At 900 K the coefficient can be tens of μV/K off, since the sums count no state over 18 kT from the Fermi level. At 300 and 600 K the gap is too wide for the sums to give them.", "A null Seebeck coefficient at one doping is where the Fermi level would lie over 0.5 eV beyond the gap, which wasn't calculated.", "The highest power factor is sought among the dopings of 10¹⁷ to 10²¹ per cm³ that give the coefficient the carriers' own sign, and leave the Fermi level within 0.5 eV of the gap. At 300, 600 and 900 K it is still rising at one of those limits. At 300 and 600 K its coefficient is under 100 μV/K in size, so the carriers' own conduction of heat would leave a poor thermoelectric."], "on_the_method": {"known_error": "In our only tests with gaps over 1 eV in r²SCAN, on three oxides and TiCoSb, whose gaps reach 2.2 eV, it fell short of all 14 measured coefficients, typically by a third."}}, "run_times": {"this_property": ["r²SCAN single point, 2 runs (8 atoms): 4 s (36 k-points) and 11 s (147 k-points) on 4 vCPUs.", "r²SCAN single point with band energies, 2 runs (8 atoms, 36 k-points): 6 s (bands at 17 k-points) and 15 s (bands at 39 k-points) on 4 vCPUs (AMD EPYC).", "r²SCAN+SOC single point with band energies, 4 runs (8 atoms, 36 k-points): from 13 s (bands at 17 k-points) to 27 s (bands at 47 k-points) on 16 vCPUs (AMD EPYC), summing to 84 s.", "BoltzTraP2, band interpolation and Boltzmann transport (8 atoms, 14 bands, 140 irreducible k-points): 8 s on 4 vCPUs (AMD EPYC).", "BoltzTraP2, band interpolation and search for valleys (8 atoms, 14 bands, 140 irreducible k-points): 5 s on 4 vCPUs (AMD EPYC).", "Together these used 26 vCPU-minutes."]}}